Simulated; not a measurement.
{"title": "The residual resistivity of Ti (hcp) with H between the sites, 12.0 for each 100 of all its sites", "composition, at.%": {"Ti": 89.3, "H": 10.7}, "the perfect crystal": "Ti (hcp), P6_3/mmc (194)", "series": ["The residual resistivity of Ti (hcp) with H between the sites", "The residual resistivity of Ti (hcp) with defects, about 12 for each 100 of all the crystal's sites", "The residual resistivity of conductors with H between the sites, about 12 for each 100 of all the crystal's sites"], "method": "The Kubo–Greenwood formula, summed by our own script on the levels and velocities of plane-wave PAW DFT in VASP 6.6.1, in r²SCAN, PBEsol and LDA, all on structures that PBEsol relaxed at 400 eV on 2×2×2 k-points. Each method has one self-consistent run on each cell, on 8 other inequivalent k-points, at 400 eV, with a Gaussian smearing of 0.1 eV and the PBE PAW datasets H and Ti_pv. The runs have no spin, and no moments were tried. A periodic cell conducts perfectly by itself, so each one's conductivity, as a mean over directions, was summed with an added scattering rate η of 0.1 to 0.5 eV (a Lorentzian's half width), and fitted to 1/(ρ + aη) + cη. The result is the cells' mean ρ, and the extrapolation is our own. The atoms are at rest, so it leaves out phonons, as well as grain boundaries, surfaces, spin–orbit coupling and localisation beyond the cell.", "structures found by": "Three supercells of different shapes each had 192 Ti sites. In each, 23 H atoms were put at random, but at least 2.1 Å apart, on images of one place. That place is the lowest that the learned potential PET-MAD found for a lone one, by relaxing it from 4 holes and points between neighbours. Each cell was shaken and relaxed on PET-MAD, and PBEsol then relaxed its atoms and its cell. The disorder is frozen in, and wasn't annealed. We didn't calculate whether the crystal would hold so much, or would hold it in this form, so a real film may instead have other defects, clusters or a second phase.", "our tests": "We compared about 680 of our results with about 3 defects for each 100 sites, in PBEsol, with the dilute limit by another method and program, which they needn't match exactly. In hosts with ample carriers, about 530 defects with no spin gave a median of 0.99 times that limit, with four fifths between 0.78 and 1.22 times, and all between 0.3 and 2.5. Another 70 weak scatterers, whose limit is under 5 µΩ·cm, gave 0.8 to 2.3 times, and 34 that were run with spin 0.2 to 1.9. In semimetals and other hosts with few carriers, 46 gave 0.1 to 3.3 times. That leaves out the cases that we call unresolved and ten whose guests lay in another place, and no larger amount was compared. The functionals share these errors, so their spread is no bound on them.", "lab check": "This method narrowly passed its lab check on crystals. r²SCAN (or PBEsol, for three with moments) was off by a factor of 1.32 on average, where our limit for passing is 1.35, against the measured residual resistivities of 21 crystals with 2 to 26% of vacancies or solutes. It gave 0.6 to 1.3 times the measured value, but 3.5 times for one nitride whose perfect crystal is unstable. It put in the right order all ten pairs that differ only in amount, and whose measured values differ by over 20%. None had interstitials or exchanged atoms, and none was of NiAl, TiN, Ru, Mo, Rh or Ir.", "doubts": ["The perfect crystal should give zero, but gives 4.4 µΩ·cm in r²SCAN, 6.5 µΩ·cm in PBEsol and 6.9 µΩ·cm in LDA, as the fit can take low transitions between a crystal's own bands for scattering. This value may be too high by about as much.", "Some of these results are doubtful; see the notes after them."], "the methods' range, as % of their mean": 9, "each element's rough share of the states at the Fermi level within the atoms' spheres, in r²SCAN, %": {"Ti": 100, "H": 0}, "the first cell": {"vectors, Å": [[11.701, 0.129, 9.233], [-5.958, -10.068, 9.228], [5.74, -9.948, -9.234]], "atoms, Å": [["H", 10.2, -7.37, 6.92], ["H", -0.12, -10.0, 6.92], ["H", 2.77, -14.99, -2.32], ["H", 8.75, -4.91, 4.6], ["H", 7.24, -7.42, 6.95], ["H", 14.53, -9.84, 0.01], ["H", 11.53, -14.89, 2.33], ["H", -3.03, -10.05, 4.61], ["H", 10.11, -12.4, -0.02], ["H", -1.47, -2.51, 2.31], ["H", 5.75, -9.95, -2.3], ["H", 10.09, -12.4, 9.23], ["H", 8.67, -9.91, -4.61], ["H", 1.33, -12.49, 11.52], ["H", 8.74, -4.9, 6.92], ["H", 2.82, -9.98, 4.6], ["H", 7.16, -12.43, 2.31], ["H", 4.24, -12.47, 4.61], ["H", 10.18, -7.37, 4.6], ["H", 8.65, -9.92, 6.92], ["H", -1.54, -7.52, 4.62], ["H", -0.03, -4.99, 0.01], ["H", 4.25, -12.46, 0.01], ["Ti", 1.24, -15.86, 1.16], ["Ti", 2.77, -16.61, 3.46], ["Ti", -0.17, -13.4, 1.15], ["Ti", 1.3, -14.15, 3.46], ["Ti", -0.18, -13.37, 5.78], ["Ti", 1.33, -14.13, 8.09], ["Ti", -1.63, -10.95, 5.8], ["Ti", -0.1, -11.68, 8.1], ["Ti", -3.12, -8.4, 5.75], ["Ti", -1.58, -9.14, 8.08], ["Ti", 2.7, -18.33, 1.18], ["Ti", 4.28, -19.1, 3.46], ["Ti", 4.18, -15.84, 5.79], ["Ti", 5.71, -16.6, 8.08], ["Ti", 2.66, -13.4, 1.14], ["Ti", 4.21, -14.18, 3.46], ["Ti", 2.68, -13.36, 5.76], ["Ti", 4.25, -14.11, 8.06], ["Ti", 1.3, -10.84, 1.16], ["Ti", 2.83, -11.67, 3.42], ["Ti", 1.25, -10.89, 5.75], ["Ti", 2.83, -11.64, 8.07], ["Ti", 1.33, -10.8, 10.35], ["Ti", 2.86, -11.57, 12.66], ["Ti", -0.14, -8.38, 1.15], ["Ti", 1.42, -9.12, 3.42], ["Ti", -0.07, -8.31, 5.77], ["Ti", 1.47, -9.11, 8.05], ["Ti", -0.11, -8.37, 10.35], ["Ti", 1.39, -9.12, 12.68], ["Ti", -1.53, -5.87, 5.77], ["Ti", -0.03, -6.64, 8.08], ["Ti", 4.15, -15.84, 1.13], ["Ti", 5.67, -16.59, 3.44], ["Ti", 2.73, -13.31, -3.48], ["Ti", 4.33, -14.08, -1.18], ["Ti", 7.08, -15.78, 5.78], ["Ti", 8.63, -16.55, 8.05], ["Ti", 5.59, -13.38, 1.2], ["Ti", 7.21, -14.11, 3.48], ["Ti", 5.67, -13.29, 5.78], ["Ti", 7.17, -14.08, 8.07], ["Ti", 5.65, -13.32, 10.38], ["Ti", 7.2, -14.06, 12.67], ["Ti", 4.18, -10.89, -3.45], ["Ti", 5.84, -11.61, -1.1], ["Ti", 4.22, -10.75, 1.16], ["Ti", 5.78, -11.55, 3.45], ["Ti", 4.21, -10.81, 5.8], ["Ti", 5.76, -11.59, 8.11], ["Ti", 4.24, -10.81, 10.38], ["Ti", 5.73, -11.61, 12.69], ["Ti", 2.78, -8.33, -3.48], ["Ti", 4.29, -9.1, -1.17], ["Ti", 2.83, -8.3, 1.16], ["Ti", 4.38, -9.08, 3.45], ["Ti", 2.82, -8.3, 5.77], ["Ti", 4.31, -9.11, 8.11], ["Ti", 2.79, -8.32, 10.39], ["Ti", 4.32, -9.1, 12.71], ["Ti", 8.55, -18.29, 5.78], ["Ti", 10.11, -19.04, 8.1], ["Ti", 1.42, -5.84, 1.15], ["Ti", 2.89, -6.61, 3.46], ["Ti", 1.37, -5.83, 5.78], ["Ti", 2.9, -6.61, 8.09], ["Ti", 7.09, -15.8, 1.15], ["Ti", 8.58, -16.59, 3.5], ["Ti", -0.01, -3.33, 1.17], ["Ti", 1.49, -4.13, 3.48], ["Ti", 5.67, -13.3, -3.48], ["Ti", 7.17, -14.07, -1.15], ["Ti", 10.02, -15.77, 10.39], ["Ti", -0.14, -16.66, 3.45], ["Ti", 8.58, -13.27, 5.76], ["Ti", 10.1, -14.07, 8.06], ["Ti", 8.54, -13.29, 10.37], ["Ti", -1.6, -14.18, 3.44], ["Ti", 7.2, -10.71, 1.16], ["Ti", 8.75, -11.49, 3.47], ["Ti", 7.07, -10.81, 5.77], ["Ti", 8.63, -11.57, 8.08], ["Ti", 7.15, -10.8, 10.41], ["Ti", 8.69, -11.58, 12.68], ["Ti", 7.12, -10.79, 15.0], ["Ti", -3.03, -11.7, 8.07], ["Ti", 5.73, -8.25, -3.45], ["Ti", 7.33, -9.05, -1.19], ["Ti", 5.74, -8.31, 1.11], ["Ti", 7.23, -9.04, 3.43], ["Ti", 5.67, -8.33, 5.79], ["Ti", 7.24, -9.09, 8.11], ["Ti", 5.7, -8.31, 10.39], ["Ti", 7.18, -9.07, 12.69], ["Ti", 5.71, -8.3, 15.02], ["Ti", -4.43, -9.18, 8.08], ["Ti", 4.32, -5.81, -3.48], ["Ti", 5.81, -6.57, -1.15], ["Ti", 4.28, -5.8, 1.14], ["Ti", 5.81, -6.61, 3.43], ["Ti", 4.27, -5.82, 5.76], ["Ti", 5.75, -6.57, 8.1], ["Ti", 4.21, -5.83, 10.43], ["Ti", 5.81, -6.64, 12.7], ["Ti", 10.03, -15.75, 5.75], ["Ti", 11.51, -16.54, 8.08], ["Ti", -3.1, -13.39, 5.76], ["Ti", 4.37, -4.1, -1.17], ["Ti", 2.88, -3.31, 1.16], ["Ti", 4.37, -4.11, 3.48], ["Ti", 2.86, -3.31, 5.78], ["Ti", 4.38, -4.16, 8.08], ["Ti", 8.51, -13.29, 1.13], ["Ti", 10.08, -14.01, 3.47], ["Ti", 1.45, -0.83, 1.15], ["Ti", 2.96, -1.63, 3.46], ["Ti", 7.11, -10.83, -3.47], ["Ti", 8.68, -11.53, -1.17], ["Ti", -0.21, -18.37, 1.17], ["Ti", 7.22, -9.06, -5.77], ["Ti", 11.51, -13.22, 5.76], ["Ti", 1.29, -14.17, -1.18], ["Ti", 10.12, -10.72, 1.14], ["Ti", 11.62, -11.5, 3.47], ["Ti", 10.13, -10.76, 5.78], ["Ti", 11.66, -11.51, 8.1], ["Ti", 10.06, -10.71, 10.39], ["Ti", -0.11, -11.68, 3.44], ["Ti", 8.68, -8.22, -3.48], ["Ti", 10.2, -9.01, -1.17], ["Ti", 8.67, -8.27, 1.13], ["Ti", 10.19, -9.06, 3.45], ["Ti", 8.54, -8.34, 5.71], ["Ti", 10.26, -9.0, 8.08], ["Ti", 8.65, -8.27, 10.41], ["Ti", -1.43, -9.17, 3.46], ["Ti", 1.27, -15.85, 5.78], ["Ti", 8.74, -6.56, -1.15], ["Ti", 7.22, -5.8, 1.14], ["Ti", 8.73, -6.54, 3.41], ["Ti", 7.08, -5.83, 5.75], ["Ti", 8.79, -6.53, 8.11], ["Ti", 7.22, -5.81, 10.38], ["Ti", 8.71, -6.53, 12.7], ["Ti", 12.89, -15.76, 5.78], ["Ti", 2.76, -16.67, -1.15], ["Ti", 5.72, -3.34, 1.16], ["Ti", 7.25, -4.11, 3.45], ["Ti", 5.77, -3.28, 5.78], ["Ti", 7.32, -4.05, 8.07], ["Ti", 11.52, -13.24, 1.16], ["Ti", 13.06, -14.0, 3.47], ["Ti", -1.62, -10.85, 10.38], ["Ti", 5.84, -1.59, 3.45], ["Ti", 10.1, -10.75, -3.45], ["Ti", 11.65, -11.52, -1.18], ["Ti", 13.03, -10.71, 5.76], ["Ti", 2.79, -11.62, -1.14], ["Ti", 11.56, -8.21, 1.17], ["Ti", 13.13, -9.02, 3.42], ["Ti", 11.67, -8.24, 5.74], ["Ti", 1.42, -9.14, -1.15], ["Ti", 10.16, -5.73, 1.15], ["Ti", 11.73, -6.5, 3.46], ["Ti", 10.23, -5.72, 5.76], ["Ti", 11.74, -6.52, 8.07], ["Ti", 10.07, -5.8, 10.39], ["Ti", 0.03, -6.62, 3.44], ["Ti", 2.78, -13.35, 10.38], ["Ti", 10.28, -4.02, 3.47], ["Ti", 8.72, -3.2, 5.74], ["Ti", 10.26, -3.98, 8.09], ["Ti", 8.64, -3.31, 10.38], ["Ti", -1.47, -4.2, 3.45], ["Ti", 7.28, -0.78, 5.75], ["Ti", 8.8, -1.57, 8.08], ["Ti", 12.97, -10.75, 1.14], ["Ti", 14.52, -11.49, 3.45], ["Ti", 5.66, -18.29, 5.76], ["Ti", 13.07, -9.0, -1.16], ["Ti", 14.54, -8.16, 1.15], ["Ti", 4.34, -9.1, -5.74], ["Ti", 7.13, -15.79, 10.39], ["Ti", 14.6, -6.49, 3.47], ["Ti", 13.11, -5.67, 5.77], ["Ti", 2.92, -6.63, -1.18], ["Ti", 11.67, -3.21, 5.79], ["Ti", 1.51, -4.11, -1.13], ["Ti", 4.23, -10.83, 15.01], ["Ti", 11.73, -1.5, 8.09], ["Ti", 16.0, -10.66, 1.18], ["Ti", 5.81, -11.57, -5.77]]}, "notes_on_the_results": {"doubts": ["In r²SCAN, PBEsol and LDA a higher range of η moves the value by over 20%."]}, "run_times": ["relaxations with the learned potential PET-MAD, and not DFT, 5 runs (57 to 215 atoms): 22 to 35 s each on 4 vCPUs (AMD EPYC, Intel Xeon).", "PBEsol relaxation, in VASP, 8 runs (192 to 215 atoms): 745 to 5,329 s each on 32 vCPUs (AMD EPYC, Intel Xeon).", "r²SCAN single point with optical matrix elements, in VASP, 6 runs (192 to 215 atoms): 4,012 to 6,986 s each on 32 vCPUs (AMD EPYC, Intel Xeon).", "PBEsol single point with optical matrix elements, in VASP, 6 runs (192 to 215 atoms): 3,166 to 5,481 s each on 32 vCPUs (AMD EPYC, Intel Xeon).", "LDA single point with optical matrix elements, in VASP, 6 runs (192 to 215 atoms): 2,793 to 5,476 s each on 32 vCPUs (AMD EPYC, Intel Xeon)."]}